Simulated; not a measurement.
{"formula": "Sr3PtAu3", "space_group": "C2/m", "property": "Bader charges", "method": {"name": "r²SCAN, with Bader's analysis of the density", "program": "our DFT code", "known_error": "In our tests on over 100 crystals, our DFT code's and VASP's mean charges of an element differed by 0.01 e in the median, and by about 0.3 e at most, in perchlorates, where our DFT code's match a calculation with all the electrons."}, "notes": ["Sites are numbered by element in the order of the structure's list, and are given only where an element's atoms differ by 0.05 e or more.", "A Bader charge is not an oxidation state: in a salt it's usually smaller, and in an alloy it also counts how the atoms share the space.", "Our own script averages the atoms' charges, and gives any maximum of the density on a bond between two like atoms of a non-metal or metalloid to those atoms.", "Electrons between the atoms, as in an electride, count as an atom's unless the density has a maximum there.", "The values leave out spin–orbit coupling."], "values": {"mean_charges_e": {"Sr": 1.41, "Pt": -1.05, "Au": -1.06}, "charges_of_unlike_sites_e": {"Sr1": 1.45, "Sr2": 1.38, "Sr3": 1.39, "Au1": -0.74, "Au2": -1.27, "Au3": -1.16}, "mean_basin_volumes_Å3": {"Sr": 20.1, "Pt": 29.8, "Au": 34.2}}, "structure": {"cell": {"a": 11.445, "b": 4.381, "c": 16.377, "beta": 110.23}, "sites": [["Sr", "4i", 0.0752, 0, 0.4046], ["Sr", "4i", 0.1001, 0, 0.9218], ["Sr", "4i", 0.2574, 0, 0.2336], ["Pt", "4i", 0.2487, 0, 0.6342], ["Au", "4i", 0.3825, 0, 0.4415], ["Au", "4i", 0.3849, 0, 0.9247], ["Au", "4i", 0.4639, 0, 0.7717]], "relaxed_in": "r²SCAN", "starting_structure": "a calculated one from the Alexandria database"}, "ground_state": {"method": "r²SCAN", "program": "our DFT code", "energy_above_hull_meV_per_atom": 32, "magnetic_order": "none"}, "run_times": {"this_property": ["Our DFT code, r²SCAN single point with Bader charges (14 atoms, 225 k-points): 31 s on 16 vCPUs (Intel Xeon)."]}}